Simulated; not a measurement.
{"formula": "Zr10IrSb5", "space_group": "I422", "property": "relaxed structure and formation energy", "method": {"name": "r²SCAN", "program": "dft", "known_error": "On compounds other than oxides and halides in our tests, it missed measured formation enthalpies by 0.06 eV per atom and volumes by 1.6% on average. Its competing phases and elements may have used any of our builds. Put on one zero, their energies agreed within 0.13 meV per atom in nine of ten, but about one magnetic run in fifty ended in another state."}, "notes": ["A learned potential took the relaxation's first steps, and DFT finished it. No distortion of lower symmetry was looked for, except any that an order of spins or orbitals brings, so the crystal may be unstable against one.", "The values with spin–orbit coupling rest on a further run, with no atom moved. All the others leave it out.", "The hull is built from a list of measured and predicted phases of these elements, in the same method. Most of those were relaxed by a learned potential and then loosely by DFT, which in a few left the potential's cell as it was.", "In our tests the cohesive energies of 22 transition metals missed by 0.4 eV per atom on average, and a compound carries its elements' errors in proportion.", "The states at the Fermi level are averaged over about 0.1 eV.", "A label such as Zr1 counts that element's sites, in the structure's order.", "The formation energy is relative to ω-Zr (lower in r²SCAN than its usual form), fcc Ir and rhombohedral Sb.", "Our list of phases has no other structure of this formula, so none was compared."], "values": {"formation_energy_eV_per_atom": -0.799, "energy_above_hull_meV_per_atom": 13, "cohesive_energy_eV_per_atom": 5.6, "band_gap_eV": 0.0, "states_at_fermi_level_per_eV_per_atom": 0.7, "unenhanced_sommerfeld_coefficient_mJ_per_K2_per_mol_of_atoms": 1.65, "density_g_per_cm3": 8.17, "volume_Å3_per_atom": 21.77, "magnetic_order": "none", "formation_energy_with_spin_orbit_eV_per_atom": -0.8, "band_gap_with_spin_orbit_eV": 0.0, "states_at_fermi_level_with_spin_orbit_per_eV_per_atom": 0.7, "dimensions_of_bonding": 3, "is_polar": false, "nearest_neighbours_Å": {"Ir–Sb": 2.8, "Zr–Zr": 2.8, "Zr–Ir": 2.9, "Zr–Sb": 2.92}, "neighbours": {"Zr1": "10 Zr (2 at 2.80, 4 at 3.56 and 4 at 3.58 Å) and 4 Sb at 2.93 Å", "Zr2": "1 Ir at 2.90 Å, 5 Sb at 2.92 to 3.27 Å and 9 Zr at 3.24 to 3.61 Å", "Ir": "2 Sb at 2.80 Å and 8 Zr at 2.90 Å", "Sb1": "2 Ir at 2.80 Å and 8 Zr at 2.92 Å", "Sb2": "10 Zr at 2.93 to 3.27 Å"}, "shortest_distances_of_other_pairs_Å": {"Sb–Sb": 3.92}, "lowest_mixture_of_other_formulas": [{"formula": "Zr6IrSb2", "space_group": "P-62m", "share_of_atoms": 0.517, "formation_energy_eV_per_atom": -0.786, "structure_is_by_analogy": true}, {"formula": "Zr10Sb7", "space_group": "P-31m", "share_of_atoms": 0.468, "formation_energy_eV_per_atom": -0.831, "structure_is_from": "our own calculations"}, {"formula": "ZrIrSb", "space_group": "F-43m", "share_of_atoms": 0.015, "formation_energy_eV_per_atom": -1.108, "structure_is_by_analogy": true}], "energy_above_that_mixture_meV_per_atom": 13}, "structure": {"cell": {"a": 11.157, "c": 5.596}, "sites": [["Zr", "4c", 0, 0.5, 0], ["Zr", "16k", 0.0766, 0.2158, 0.2458], ["Ir", "2a", 0, 0, 0], ["Sb", "2b", 0, 0, 0.5], ["Sb", "8j", 0.1632, 0.6632, 0.25]], "relaxed_in": "r²SCAN", "before_relaxation": {"source": "a calculated one, made by putting other elements into a structure from the Materials Project or the Crystallography Open Database and relaxing it with the learned potential PET-OMat", "space_group": "I422", "cell": {"a": 11.158, "c": 5.6}, "sites": [["Zr", "4c", 0, 0.5, 0], ["Zr", "16k", 0.0753, 0.2167, 0.2459], ["Ir", "2a", 0, 0, 0], ["Sb", "2b", 0, 0, 0.5], ["Sb", "8j", 0.1638, 0.6638, 0.25]]}}, "notes_on_the_results": {"notes": ["No lower state came from starting with parallel spins. The first, coarse run had moments, which died in the relaxation."]}, "run_times": {"relaxation_and_ground_state": ["The learned potential PET-MAD, first guess at the structure, which DFT may not use (16 atoms): 9 s on 4 vCPUs (Intel Xeon).", "r²SCAN single point, 2 runs (16 atoms): 22 s (160 k-points, light settings) and 29 s (24 k-points, spin-polarised) on 4 vCPUs (AMD EPYC).", "r²SCAN single point, 3 runs (16 atoms): from 17 s (320 k-points) to 19 s (160 k-points, spin-polarised, light settings) on 16 vCPUs (AMD EPYC), summing to 53 s.", "r²SCAN relaxation, 2 runs (16 atoms, 160 k-points, spin-polarised, 5 steps): 42 to 51 s each on 16 vCPUs (AMD EPYC).", "r²SCAN single point with band energies (16 atoms, 160 k-points, bands at 82 k-points): 32 s on 16 vCPUs (AMD EPYC).", "r²SCAN single point with density of states (16 atoms, 81 k-points, 648-point k-mesh for the density of states): 19 s on 16 vCPUs (AMD EPYC).", "r²SCAN+SOC single point with density of states (16 atoms, 81 k-points, 648-point k-mesh for the density of states): 69 s on 16 vCPUs (AMD EPYC).", "Together these used 75 vCPU-minutes."]}}